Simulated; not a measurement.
{"material": "amorphous SiO₂/largely crystalline HfO₂ with an oxide layer of 75% Pm and 25% Mg", "family": "dipole layers between amorphous silica and largely crystalline hafnia", "design": {"dopant": "Pm", "codopant": "Mg", "share": 25}, "added_cations_1e14_per_cm2": {"Mg": 1.81, "Pm": 5.44}, "method": "Learned potentials made this structure. NEP89 quenched the two films, and PET-MAD relaxed them, and then, with every mass set to 25 u, melted the middle of the stack at 5000 K, held it at 3200 K for 4.5 ps, cooled it to 1400 K in 9 ps and then to 100 K, and relaxed it. r²SCAN in our DFT code at 500 eV (PAW, Γ point, dipole correction) then relaxed it for up to 12 steps, towards 0.12 eV/Å. Atoms tagged 0 stayed where the potentials put them, and those tagged 2 moved as one body. The undoped stacks' and crystalline oxides' values were calculated beforehand in our DFT code, with the same PAW files. A threshold shift is the vacuum step of a blank, which is the same stack with a layer of HfO₂, less this stack's. The learned potential is poor for open 4f shells, so it melted La in place of Pm, and only the DFT relaxation tells the two apart. There Pm is trivalent, with its 4f electrons held in the core, so their levels are left out of the gap.", "check_against_measurements": "This method missed its check: for six elements, differences between mean shifts were 0.32 V off, where 0.25 was allowed and predicting no change gives 0.44. That supports a large change's direction, and not its size. The other quantities are unchecked. No measured shift was compared for Pm.", "limits": "There is no silicon channel, gate metal or fixed charge, and the layer was put at the interface by hand. The potentials have no explicit long-range electrostatics. PET-MAD's energies favour large dipoles more than r²SCAN's do, so it probably exaggerates differences between layers. The slab's free faces can set its gap. The melt's height is fixed by an assumed volume for each oxide, which the added thickness mostly repeats.", "note": "This is one small glass. Its step scatters from glass to glass by 0.6 to 1.2 V, depending on the layer, so only the mean of many is a prediction. A state's shares are as our DFT code divides it among the atoms, and another division would give other shares.", "caution": "Some of these results are doubtful; see the notes after them.", "zero_of_the_shifts": "The blank only adds HfO₂ to HfO₂, which should shift nothing, yet its vacuum step lies 0.26 ± 0.05 V from that of the stack with no layer, for an unknown cause. So the zero of these shifts is unsure by about that much, and those from the blank were mostly more negative than the measured ones.", "threshold_shift_of_all_cells_V": {"mean": -0.619, "standard_error": 0.078, "cells": 128, "mean_from_the_stack_with_no_layer": -0.355}, "r2SCAN": {"vacuum_step_hafnia_less_silica_eV": -1.906, "slab_gap_eV": 4.136, "highest_filled_state_shares": {"Si": 0.02, "O": 0.96, "Hf": 0.01, "Pm": 0.01, "Mg": 0.0}, "lowest_empty_state_shares": {"Si": 0.0, "O": 0.4, "Hf": 0.59, "Pm": 0.0, "Mg": 0.0}, "threshold_shift_V": -0.496, "largest_force_left_eV_per_angstrom": 0.077, "dopants": {"Mg": {"effective_coordination_number": 4.41, "oxygen_bond_angstrom": 2.039, "share_of_its_oxygens_on_Si": 0.5, "share_of_its_oxygens_on_Hf": 0.8}, "Pm": {"effective_coordination_number": 5.19, "oxygen_bond_angstrom": 2.36, "share_of_its_oxygens_on_Si": 0.46, "share_of_its_oxygens_on_Hf": 0.71}}, "Si_O_Si_bridges": 39, "oxygens_on_one_Si": 18, "O_O_bonds": 0}, "structure_from_the_learned_potentials": {"cell_angstrom": [10.5, 10.5, 29.0], "elements": "Si O O O O O Si Si Si O O Si O O O O Si O Si O O Si Si O O O Si O O Si O O Si Si O Si O Si O O Si Si Si O O O O O Si O O O O O O O O O Si O O O Si O Si O Si O O O Si O Hf Hf Hf O O O O O O O O O O O O Hf Hf Hf O O Hf Hf Hf O Hf Hf O Hf Hf O O O O O Hf O O O Hf Hf O Hf O O O Hf O Hf O O O O O O O O Hf O O O O O O Hf Hf Hf O Hf O O O O O Pm O Mg Pm O O Pm O O Pm O Mg Pm O O Pm O O", "tags": "1110001011101001010110000001010001111000110010010101001010110110100101012222112221122111111211222121212111221111211122122111122222122121222111221111111111111111111", "positions_angstrom": [[7.634, 5.306, 10.852], [8.896, 5.321, 9.831], [4.453, 0.172, 9.996], [1.648, 9.165, 5.58], [3.771, 7.743, 5.202], [7.476, 1.032, 5.843], [3.962, 1.017, 11.283], [8.667, 5.42, 8.256], [7.359, 7.76, 16.387], [2.446, 1.525, 11.453], [6.646, 4.082, 10.44], [5.131, 8.196, 5.989], [3.261, 5.279, 11.659], [7.151, 5.95, 8.136], [3.136, 3.356, 7.145], [8.661, 7.814, 15.452], [9.757, 3.975, 6.234], [0.892, 6.103, 11.012], [4.71, 3.02, 7.117], [4.89, 2.391, 11.333], [2.057, 4.462, 9.258], [0.182, 9.459, 6.196], [2.316, 7.725, 5.898], [6.136, 0.165, 7.865], [9.752, 8.157, 5.859], [8.655, 4.036, 7.422], [6.038, 0.501, 6.306], [2.6, 9.048, 12.152], [9.465, 2.635, 5.428], [2.342, 5.688, 10.382], [4.958, 1.707, 6.179], [1.26, 6.576, 5.479], [10.224, 6.617, 6.044], [4.008, 9.111, 12.914], [4.454, 0.296, 12.711], [5.911, 2.718, 10.067], [8.492, 0.341, 16.411], [5.891, 5.716, 7.147], [1.317, 1.88, 8.447], [0.708, 3.971, 6.951], [6.03, 0.036, 9.444], [10.478, 4.206, 15.352], [0.189, 0.71, 8.606], [9.818, 6.382, 7.615], [6.6, 9.145, 9.995], [0.458, 9.828, 7.772], [9.933, 0.17, 5.48], [0.774, 3.425, 12.376], [9.016, 1.282, 6.196], [3.948, 8.526, 14.394], [6.062, 6.858, 5.973], [0.011, 0.214, 10.12], [9.345, 1.273, 7.817], [4.539, 5.926, 8.039], [3.158, 7.046, 9.795], [2.402, 7.455, 7.508], [6.838, 6.698, 10.961], [9.585, 5.311, 5.306], [1.972, 2.444, 12.763], [3.272, 3.151, 13.442], [4.741, 8.423, 7.56], [5.322, 8.393, 12.205], [0.365, 1.01, 14.843], [5.104, 2.772, 8.662], [6.74, 8.276, 11.381], [5.697, 9.625, 5.483], [1.774, 3.389, 8.016], [8.004, 8.826, 12.204], [5.662, 4.224, 6.548], [2.836, 6.796, 16.275], [3.788, 7.325, 8.315], [6.81, 1.36, 10.029], [4.441, 4.568, 23.358], [7.941, 9.82, 23.376], [6.191, 1.903, 22.261], [7.941, 0.788, 21.984], [2.63, 7.51, 20.028], [7.098, 1.869, 13.7], [6.192, 8.526, 23.746], [4.442, 3.315, 21.773], [7.945, 8.57, 21.791], [7.911, 7.737, 17.967], [4.211, 9.876, 17.553], [6.189, 5.715, 23.791], [6.188, 0.469, 23.797], [2.717, 2.482, 20.132], [8.11, 2.274, 18.062], [10.445, 5.302, 12.653], [4.228, 9.099, 19.456], [4.608, 3.281, 19.656], [6.422, 7.297, 20.138], [4.441, 0.787, 21.976], [5.141, 2.226, 13.836], [0.862, 3.242, 19.7], [4.44, 9.822, 23.373], [0.94, 0.789, 21.977], [0.941, 4.569, 23.364], [9.836, 5.914, 18.556], [4.443, 8.567, 21.79], [7.929, 3.469, 19.668], [7.939, 4.567, 23.362], [0.101, 7.219, 13.297], [2.691, 0.472, 23.794], [1.182, 4.998, 14.5], [6.213, 9.838, 19.406], [0.777, 7.529, 18.042], [2.692, 7.158, 22.27], [9.687, 3.276, 23.737], [9.693, 2.028, 20.115], [0.84, 2.148, 18.023], [6.115, 6.064, 18.539], [0.866, 8.758, 19.669], [9.694, 8.528, 23.747], [7.855, 8.754, 19.717], [7.969, 5.142, 18.284], [9.243, 4.515, 14.386], [7.942, 6.043, 21.978], [9.69, 1.906, 22.265], [4.551, 2.246, 18.005], [9.692, 7.159, 22.272], [2.693, 5.716, 23.791], [4.227, 4.996, 18.478], [9.632, 9.884, 19.121], [9.64, 7.398, 20.113], [4.54, 7.522, 18.283], [2.692, 3.276, 23.729], [0.936, 3.316, 21.78], [9.692, 0.471, 23.798], [2.691, 1.905, 22.26], [7.94, 3.316, 21.776], [1.36, 5.025, 18.838], [9.691, 5.716, 23.792], [0.942, 6.04, 21.977], [9.706, 4.538, 19.964], [0.941, 8.566, 21.79], [9.664, 1.022, 17.858], [0.941, 9.823, 23.372], [6.192, 7.158, 22.27], [6.19, 3.274, 23.73], [2.753, 6.356, 18.212], [6.243, 2.108, 20.149], [6.202, 4.579, 19.912], [4.442, 6.041, 21.973], [2.691, 8.528, 23.744], [5.652, 4.169, 14.008], [2.809, 1.109, 17.097], [8.384, 4.956, 12.223], [4.532, 8.219, 16.261], [3.744, 5.469, 13.777], [0.713, 0.15, 16.186], [10.337, 5.144, 16.676], [0.339, 9.2, 11.77], [0.017, 2.548, 15.452], [2.363, 10.026, 19.358], [6.269, 0.796, 17.374], [6.236, 6.566, 16.436], [7.598, 3.832, 13.703], [7.772, 10.094, 14.248], [4.792, 1.362, 15.505], [9.986, 0.111, 13.81], [0.549, 7.455, 15.484], [1.686, 1.314, 13.935], [6.422, 9.063, 16.046]]}, "structure_after_r2SCAN": {"cell_angstrom": [10.5, 10.5, 29.0], "elements": "Si O O O O O Si Si Si O O Si O O O O Si O Si O O Si Si O O O Si O O Si O O Si Si O Si O Si O O Si Si Si O O O O O Si O O O O O O O O O Si O O O Si O Si O Si O O O Si O Hf Hf Hf O O O O O O O O O O O O Hf Hf Hf O O Hf Hf Hf O Hf Hf O Hf Hf O O O O O Hf O O O Hf Hf O Hf O O O Hf O Hf O O O O O O O O Hf O O O O O O Hf Hf Hf O Hf O O O O O Pm O Mg Pm O O Pm O O Pm O Mg Pm O O Pm O O", "tags": "1110001011101001010110000001010001111000110010010101001010110110100101012222112221122111111211222121212111221111211122122111122222122121222111221111111111111111111", "positions_angstrom": [[7.623, 5.327, 10.838], [8.89, 5.308, 9.827], [4.484, 0.179, 9.972], [1.648, 9.165, 5.58], [3.771, 7.743, 5.202], [7.476, 1.032, 5.843], [3.97, 1.024, 11.24], [8.667, 5.42, 8.256], [7.546, 7.782, 16.172], [2.476, 1.584, 11.362], [6.617, 4.118, 10.436], [5.131, 8.196, 5.989], [3.15, 5.331, 11.712], [7.151, 5.95, 8.136], [3.136, 3.356, 7.145], [8.878, 7.82, 15.296], [9.757, 3.975, 6.234], [0.83, 6.08, 10.842], [4.71, 3.02, 7.117], [4.915, 2.392, 11.328], [2.101, 4.441, 9.256], [0.182, 9.459, 6.196], [2.316, 7.725, 5.898], [6.136, 0.165, 7.865], [9.752, 8.157, 5.859], [8.655, 4.036, 7.422], [6.038, 0.501, 6.306], [2.584, 9.148, 12.054], [9.465, 2.635, 5.428], [2.338, 5.693, 10.359], [4.958, 1.707, 6.179], [1.26, 6.576, 5.479], [10.224, 6.617, 6.044], [3.99, 9.133, 12.819], [4.446, 0.313, 12.673], [5.921, 2.735, 10.056], [8.593, 0.354, 16.243], [5.891, 5.716, 7.147], [1.317, 1.88, 8.447], [0.708, 3.971, 6.951], [6.062, 0.057, 9.44], [10.534, 4.175, 15.215], [0.189, 0.71, 8.606], [9.818, 6.382, 7.615], [6.662, 9.171, 9.966], [0.458, 9.828, 7.772], [9.933, 0.17, 5.48], [0.76, 3.403, 12.308], [9.016, 1.282, 6.196], [3.916, 8.519, 14.287], [6.062, 6.858, 5.973], [0.015, 0.206, 10.119], [9.345, 1.273, 7.817], [4.539, 5.926, 8.039], [3.182, 7.038, 9.798], [2.402, 7.455, 7.508], [6.871, 6.74, 10.944], [9.585, 5.311, 5.306], [1.994, 2.462, 12.679], [3.277, 3.156, 13.411], [4.741, 8.423, 7.56], [5.304, 8.441, 12.11], [0.446, 0.989, 14.73], [5.104, 2.772, 8.662], [6.749, 8.314, 11.357], [5.697, 9.625, 5.483], [1.774, 3.389, 8.016], [7.988, 8.865, 12.219], [5.662, 4.224, 6.548], [2.964, 6.586, 16.002], [3.788, 7.325, 8.315], [6.835, 1.386, 10.023], [4.619, 4.585, 23.127], [8.119, 9.838, 23.145], [6.369, 1.921, 22.03], [8.119, 0.806, 21.753], [2.814, 7.516, 19.799], [7.125, 1.873, 13.652], [6.371, 8.543, 23.514], [4.62, 3.332, 21.542], [8.123, 8.587, 21.56], [8.044, 7.754, 17.77], [4.426, 9.84, 17.342], [6.367, 5.732, 23.56], [6.366, 0.487, 23.566], [2.888, 2.475, 19.927], [8.215, 2.263, 17.85], [10.467, 5.308, 12.498], [4.431, 9.053, 19.223], [4.768, 3.28, 19.425], [6.549, 7.343, 19.905], [4.619, 0.805, 21.745], [5.166, 2.229, 13.767], [1.046, 3.23, 19.47], [4.619, 9.839, 23.142], [1.119, 0.806, 21.746], [1.119, 4.587, 23.132], [10.006, 5.913, 18.401], [4.621, 8.585, 21.559], [8.085, 3.472, 19.437], [8.118, 4.585, 23.131], [0.22, 7.217, 13.146], [2.869, 0.489, 23.563], [1.218, 4.989, 14.35], [6.407, 9.87, 19.133], [0.97, 7.519, 17.804], [2.871, 7.175, 22.039], [9.866, 3.293, 23.506], [9.86, 2.024, 19.874], [1.04, 2.134, 17.81], [6.291, 6.075, 18.312], [1.055, 8.753, 19.424], [9.872, 8.546, 23.516], [8.034, 8.794, 19.488], [8.152, 5.158, 18.081], [9.267, 4.551, 14.34], [8.12, 6.061, 21.747], [9.868, 1.924, 22.034], [4.678, 2.176, 17.837], [9.871, 7.176, 22.04], [2.871, 5.734, 23.56], [4.401, 4.979, 18.242], [9.813, 9.879, 18.906], [9.825, 7.413, 19.894], [4.685, 7.494, 18.013], [2.87, 3.294, 23.498], [1.114, 3.333, 21.548], [9.87, 0.488, 23.567], [2.869, 1.922, 22.029], [8.119, 3.333, 21.545], [1.544, 5.023, 18.666], [9.869, 5.734, 23.56], [1.121, 6.058, 21.746], [9.878, 4.522, 19.766], [1.12, 8.584, 21.558], [9.811, 1.038, 17.658], [1.119, 9.84, 23.141], [6.37, 7.176, 22.039], [6.368, 3.291, 23.499], [2.919, 6.315, 17.967], [6.413, 2.128, 19.934], [6.369, 4.595, 19.678], [4.62, 6.058, 21.742], [2.869, 8.546, 23.512], [5.639, 4.165, 14.014], [2.972, 0.986, 16.972], [8.383, 4.975, 12.201], [4.734, 8.224, 16.038], [3.694, 5.392, 13.826], [0.828, 0.164, 16.075], [10.504, 5.134, 16.535], [0.36, 9.25, 11.783], [0.038, 2.522, 15.316], [2.556, 10.015, 19.075], [6.383, 0.775, 17.177], [6.426, 6.587, 16.213], [7.592, 3.889, 13.71], [7.88, 10.201, 14.119], [4.83, 1.299, 15.408], [10.065, 0.097, 13.688], [0.635, 7.238, 15.325], [1.749, 1.297, 13.826], [6.606, 9.089, 15.8]]}, "notes_on_the_results": {"known_limit": "Where our DFT code holds a lanthanide's 4f shell in the core, it uses pslibrary's PAW files with an added f projector. That projector was set by agreement with VASP, so a repeat in VASP isn't wholly independent. "}, "run_times": ["melt and quench of 2 cells with the learned potential PET-MAD, 64 runs (163 atoms): 2,687 to 6,973 s each on 4 vCPUs (AMD EPYC, Intel Xeon).", "r²SCAN relaxation in our DFT code, 128 runs (163 atoms): 160 to 1,145 s each on 16 vCPUs (AMD EPYC, Intel Xeon).", "HSE06 single point in our DFT code, 4 runs (163 atoms): 549 to 961 s each on 16 vCPUs (AMD EPYC, Intel Xeon)."]}